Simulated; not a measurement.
{"title": "Ga in place of Al, by its depth in AlN(0001)-2×2 with Al adatoms", "sort": "surface segregation", "process": "epitaxy on AlN from the vapour, or its doping, pretreatment or contamination", "equation": "Ga (deep) + Al (shallow) → Ga (shallow) + Al (deep)", "surface": "AlN(0001)-2×2 with Al adatoms: the face that ends in Al, with one adatom over a second-layer atom (the T4 site) and one rest atom in each 2×2 unit. It is clean.", "series": [{"series": "surface segregation, as the dopant changes (its sublattice: cation sites; crystal: AlN; face: (0001)-2×2 with metal adatoms; cover: none)", "what_changes": "the dopant", "here": "Ga"}, {"series": "surface segregation, as the crystal changes (dopant: Ga; its sublattice: cation sites; face: (0001)-2×2 with metal adatoms; cover: none)", "what_changes": "the crystal", "here": "AlN"}, {"series": "surface segregation, as the face changes (dopant: Ga; its sublattice: cation sites; crystal: AlN; cover: none)", "what_changes": "the face", "here": "(0001)-2×2 with metal adatoms"}], "method": {"slab": "The slab has 10 atomic layers, and was built at the bulk's r²SCAN+rVV10 lattice constants. Its lowest two layers are held, as is the underside's ending of H on three dangling bonds in four and BF₃ on the fourth. The top's reconstruction and cover were chosen, and weren't tested against others. The dopant was relaxed from the lattice's sites. No other form, such as an interstitial, was searched for. For this record DFT relaxed all but the 45 held atoms of the slab's 144 (Al₆₂GaB₃N₆₀H₉F₉), in a periodic cell of 10.75 by 10.75 Å at 120° (1.00 nm²) that is 27.5 Å high. Any DFT that went into making the slab beforehand, as for its lattice constants, was done in our DFT code, another plane-wave PAW code.", "dft": "Plane-wave PAW DFT in VASP 6.6.1, with a cutoff of 500 eV, a 2×2 mesh of k-points shifted from Γ by 0.5 and 0.5 of a step, Gaussian smearing of 0.02 eV and a dipole correction. The PAW datasets are VASP's Al, B_GW, F_GW_new, Ga_d, H_GW and N_GW_new, whose projectors are applied in real space on slabs. Structures were converged on r²SCAN+rVV10's own forces, to 0.03 eV/Å unless a doubt says otherwise, by our optimiser, in which a learned potential only chooses the next point. Each energy is then a single point from a fresh start, with its total moment held at a whole number. Where a closed shell on a slab had orbitals that polarise easily, or a narrow gap, a start with opposed moments was tried too, and a triplet if that won, if the gap was narrow or, in r²SCAN+rVV10, if one atom had filled and empty levels close together. A molecule with a small gap was tried at other total moments. Other methods began from r²SCAN+rVV10's moments, and on a slab kept an open shell's total. The lowest state is given, and that search can miss a lower one. The values in HSE06-D3(BJ), rev-vdW-DF2 and RPBE are such single points on r²SCAN+rVV10's structures, and not those methods' own minima or saddles. RPBE has no dispersion term, so can put a state that dispersion binds, as it does a large adsorbed molecule, far too high. Short launches in RPBE start each run, seed its spins, and print the charges of r²SCAN+rVV10's orbitals, which they then hold still. Their energies and forces, of which VASP can warn, aren't used.", "search": "Each slab was relaxed by DFT from the built lattice, with no search for rebuilt forms, so a lower form may exist."}, "known_errors": ["This sort of step missed our check against measurements. Against 6 measured segregation enthalpies on Si(001) and Ge(001), r²SCAN+rVV10 was off by 0.29 eV on average (53% of their mean size), and too low in 4. On the same structures the error was 0.30 eV (53%) in HSE06-D3(BJ), 0.26 eV (47%) in rev-vdW-DF2, 0.28 eV (51%) in RPBE. Of 9 differences over 0.3 eV between those cases, r²SCAN+rVV10 had the right sign in 8, and was off by 0.39 eV (72%) on average. The references are all one laboratory's, from growth that may not have reached equilibrium, and no compound was checked. These checks, and any counts of repeated searches, are from calculations in our DFT code, another code. On our DFT code's structures for 81 cases, VASP's barriers and energies differed from that code's by a mean 0.016 eV in r²SCAN+rVV10 (1.4% of their mean size), by 0.009 eV or less in HSE06-D3(BJ) and RPBE (under 1%), and by 0.031 eV in rev-vdW-DF2 (3%). In the 38 quickest of 64 cases that were repeated whole, r²SCAN+rVV10's values differed by a median 0.013 eV (1%). But three of those searches ended with another path or site, and had values up to fourfold, or 1.5 eV, apart.", "In our DFT code, a finer k-mesh moved barriers and reaction energies by under 0.01 eV on average (under 1%), and by 0.17 eV at most.", "Segregation energies can depend more on the k-mesh than that average, where the dopant gives a carrier. A dopant can also give its carrier to the surface's own states, and its energy then needn't have levelled off by the deep reference's layer. Those tests were in our DFT code.", "Energies are electronic ones, extrapolated to no smearing, with no zero-point, thermal or entropy terms and no spin–orbit coupling. They hold for this slab and coverage, and the slab's size wasn't varied for this case."], "values": [{"quantity": "segregation energy to an adatom's place", "definition": "The neutral slab's energy with the Ga atom there, less that with it in the fifth atomic layer, so it's negative where the shallower site is favoured. There is one Ga atom to 100 Å² of the face, so neither state is the dilute bulk's. Where a layer has several such sites, the lowest counts.", "eV": {"r²SCAN+rVV10": -2.46, "HSE06-D3(BJ)": -2.36, "rev-vdW-DF2": -2.43, "RPBE": -2.45}, "agreement": "The slab's 3 methods with dispersion agree on the sign, and span 0.10 eV, or 4% of r²SCAN+rVV10's value. RPBE, without dispersion, has the same sign as r²SCAN+rVV10."}, {"quantity": "segregation energy to the top atomic layer (a site that bears an adatom)", "definition": "As for the value before, at this site.", "eV": {"r²SCAN+rVV10": -0.84, "HSE06-D3(BJ)": -0.79, "rev-vdW-DF2": -0.84, "RPBE": -0.83}, "agreement": "The slab's 3 methods with dispersion agree on the sign, and span 0.05 eV, or 6% of r²SCAN+rVV10's value. RPBE, without dispersion, has the same sign as r²SCAN+rVV10."}, {"quantity": "segregation energy to the top atomic layer (a threefold site)", "definition": "As for the value before, at this site.", "eV": {"r²SCAN+rVV10": -0.32, "HSE06-D3(BJ)": -0.3, "rev-vdW-DF2": -0.36, "RPBE": -0.4}, "agreement": "The slab's 3 methods with dispersion agree on the sign, and span 0.06 eV, or 19% of r²SCAN+rVV10's value. RPBE, without dispersion, has the same sign as r²SCAN+rVV10."}, {"quantity": "segregation energy to the third atomic layer", "definition": "As for the value before, at this site.", "eV": {"r²SCAN+rVV10": -0.01, "HSE06-D3(BJ)": 0.0, "rev-vdW-DF2": -0.02, "RPBE": -0.03}, "agreement": "The slab's 3 methods with dispersion span 0.02 eV."}], "notes": ["HSE06-D3(BJ)'s exact exchange is on VASP's coarser grid (PRECFOCK = Fast). "], "states": {"about": "All of these are r²SCAN+rVV10's, unless a key names another method. An atom's number is its place in the cell, and a bonded neighbour is any atom within about 1.3 times the sum of the covalent radii, which at a saddle can be a mere contact. A slab's gap and edges are those of the whole thin slab at its k-points, surface states and underside included, so they aren't the material's own. Those points omit Γ, so they can overstate even the slab's gap, and serve only to compare states. The dipole is the whole cell's, and is positive where its positive end is on top. Bader's charges are left out where their basins were doubtful, and on a slab with covalent bonds between like atoms, where their signs can mislead. Hirshfeld's are on another scale, and are usually several times smaller. ", "each": [{"state": "Ga in an adatom's place", "formula": "Al₆₂GaB₃N₆₀H₉F₉", "forms_relaxed_by_dft": 1, "bonded_neighbours_Å": {"Ga143": "Al4 2.49, Al1 2.49, Al6 2.49"}, "hirshfeld_charges_e": {"Ga143": -0.08}, "gap_eV": {"r²SCAN+rVV10": 1.5, "HSE06-D3(BJ)": 1.87}, "band_edges_from_the_vacuum_eV": {"r²SCAN+rVV10": {"highest_filled": -4.61, "lowest_empty": -3.1}, "HSE06-D3(BJ)": {"highest_filled": -4.74, "lowest_empty": -2.87}}, "dipole_e_Å": 0.47, "positions_Å": "Al1 3.60 0.03 18.65; Al4 6.23 1.55 18.65; Al6 3.61 3.07 18.65; Ga143 4.48 1.55 20.42"}, {"state": "Ga in the top atomic layer (a site that bears an adatom)", "formula": "Al₆₂GaB₃N₆₀H₉F₉", "forms_relaxed_by_dft": 1, "bonded_neighbours_Å": {"Ga6": "N20 2.03, N17 2.03, N16 2.08, Al143 2.46"}, "hirshfeld_charges_e": {"Ga6": 0.22}, "gap_eV": {"r²SCAN+rVV10": 1.45, "HSE06-D3(BJ)": 1.84}, "band_edges_from_the_vacuum_eV": {"r²SCAN+rVV10": {"highest_filled": -4.47, "lowest_empty": -3.01}, "HSE06-D3(BJ)": {"highest_filled": -4.62, "lowest_empty": -2.78}}, "dipole_e_Å": 0.56, "positions_Å": "Ga6 3.59 3.09 18.86; N16 4.51 1.50 17.90; N17 1.76 3.11 17.99; N20 4.49 4.68 17.99; Al143 4.52 1.48 20.47"}, {"state": "Ga in the top atomic layer (a threefold site)", "formula": "Al₆₂GaB₃N₆₀H₉F₉", "forms_relaxed_by_dft": 1, "bonded_neighbours_Å": {"Ga3": "N17 1.94, N13 1.94, N15 1.94"}, "hirshfeld_charges_e": {"Ga3": 0.46}, "gap_eV": {"r²SCAN+rVV10": 1.17, "HSE06-D3(BJ)": 1.57}, "band_edges_from_the_vacuum_eV": {"r²SCAN+rVV10": {"highest_filled": -4.5, "lowest_empty": -3.32}, "HSE06-D3(BJ)": {"highest_filled": -4.64, "lowest_empty": -3.07}}, "dipole_e_Å": 0.56, "positions_Å": "Ga3 0.90 1.56 18.56; N13 1.82 -0.05 17.99; N15 -0.96 1.55 17.99; N17 1.83 3.16 17.99"}, {"state": "Ga in the third atomic layer", "formula": "Al₆₂GaB₃N₆₀H₉F₉", "forms_relaxed_by_dft": 2, "bonded_neighbours_Å": {"Ga29": "N42 1.95, N43 1.95, N39 1.96, N17 1.97"}, "hirshfeld_charges_e": {"Ga29": 0.44}, "gap_eV": {"r²SCAN+rVV10": 1.48, "HSE06-D3(BJ)": 1.85}, "band_edges_from_the_vacuum_eV": {"r²SCAN+rVV10": {"highest_filled": -4.5, "lowest_empty": -3.02}, "HSE06-D3(BJ)": {"highest_filled": -4.65, "lowest_empty": -2.8}}, "dipole_e_Å": 0.56, "positions_Å": "N17 1.80 3.11 18.09; Ga29 1.80 3.12 16.12; N39 0.87 1.51 15.49; N42 3.63 3.11 15.45; N43 0.88 4.70 15.45"}, {"state": "Ga in the fifth atomic layer", "formula": "Al₆₂GaB₃N₆₀H₉F₉", "forms_relaxed_by_dft": 2, "bonded_neighbours_Å": {"Ga51": "N65 1.95, N61 1.95, N63 1.95, N39 1.96"}, "hirshfeld_charges_e": {"Ga51": 0.45}, "gap_eV": {"r²SCAN+rVV10": 1.49, "HSE06-D3(BJ)": 1.87}, "band_edges_from_the_vacuum_eV": {"r²SCAN+rVV10": {"highest_filled": -4.5, "lowest_empty": -3.01}, "HSE06-D3(BJ)": {"highest_filled": -4.66, "lowest_empty": -2.79}}, "dipole_e_Å": 0.55, "positions_Å": "N39 0.90 1.55 15.57; Ga51 0.90 1.55 13.62; N61 1.81 -0.04 12.95; N63 -0.94 1.55 12.96; N65 1.81 3.14 12.96"}]}, "run_times": ["r²SCAN+rVV10 relaxation in VASP, with the learned potential PET-MAD choosing the steps, 7 runs (144 atoms): 1,131 to 2,631 s each on 32 vCPUs (AMD EPYC, Intel Xeon).", "r²SCAN+rVV10 single point in VASP, after a rough start in RPBE, 7 runs (144 atoms): 420 to 2,628 s each on 32 vCPUs (AMD EPYC, Intel Xeon).", "rev-vdW-DF2 single point in VASP, after a rough start in RPBE, 5 runs (144 atoms): 599 to 1,614 s each on 16 vCPUs (AMD EPYC).", "RPBE single point in VASP, after a rough start in RPBE, 5 runs (144 atoms): 481 to 1,395 s each on 16 vCPUs (AMD EPYC).", "HSE06-D3(BJ) single point in VASP, after a rough start in RPBE, 5 runs (144 atoms): 2,002 to 4,506 s each on 32 vCPUs (AMD EPYC, Intel Xeon)."]}